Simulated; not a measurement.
{"formula": "Mg2PdAu5", "space_group": "Pbam", "property": "Mössbauer parameters", "of": {"nucleus": "197Au"}, "method": {"name": "r²SCAN", "program": "dft", "known_error": "Those of linear gold(I) were 11 to 38% too small, and those of square-planar gold(III) up to 1.9 mm/s off, most of all where the measured one is near zero."}, "notes": ["Spin–orbit coupling is left out, which can move the gradients at and beside Au. In our tests it moved some heavy elements' by next to nothing, and Bi's in Bi₂Se₃ by over half."], "structure": {"cell": {"a": 5.767, "b": 11.459, "c": 4.071}, "sites": [["Mg", "4g", 0.2431, 0.1218, 0], ["Pd", "2b", 0, 0, 0.5], ["Au", "2d", 0, 0.5, 0.5], ["Au", "4g", 0.2473, 0.8764, 0], ["Au", "4h", 0.0013, 0.7506, 0.5]], "relaxed_in": "r²SCAN", "starting_structure": "a calculated one from the Alexandria database"}, "values": {"sites": {"Au1": {"isomer_shift_mm_per_s": null, "quadrupole_splitting_mm_per_s": -1.14, "Vzz_1e21_V_per_m2": -10.6, "asymmetry": 0.28, "Vzz_axis": "at 45° to its shortest bond (to Au)"}, "Au2": {"isomer_shift_mm_per_s": null, "quadrupole_splitting_mm_per_s": -1.13, "Vzz_1e21_V_per_m2": -10.6, "asymmetry": 0.2, "Vzz_axis": "along c"}, "Au3": {"isomer_shift_mm_per_s": null, "quadrupole_splitting_mm_per_s": -1.04, "Vzz_1e21_V_per_m2": -9.75, "asymmetry": 0.21, "Vzz_axis": "at 39° to its shortest bond (to Pd)"}}}, "ground_state": {"method": "r²SCAN", "program": "dft", "energy_above_hull_meV_per_atom": 14, "magnetic_order": "none"}, "notes_on_the_results": {"notes": ["The parameters are for atoms at rest. Velocities are for the γ ray of 77.3 keV. The splitting has the sign of eQVzz, for the ground level's tabulated quadrupole moment Q of +547 mb (Stone, IAEA, INDC(NDS)-0833, 2021). A site's number counts its element's sites in the structure's order.", "At Au1 the isomer shift comes out as +1.39 mm/s.", "At Au2 the isomer shift comes out as +1.49 mm/s.", "At Au3 the isomer shift comes out as +1.31 mm/s.", "By Löwdin's projections in the DFT code, Au1's d orbitals hold 9.78 electrons, and dxy + dx²−y² − (dxz + dyz)/2 − dz² is +0.02, with z along the axis of Vzz; Au2's d orbitals hold 9.78 electrons, and dxy + dx²−y² − (dxz + dyz)/2 − dz² is +0.02, with z along the axis of Vzz; Au3's d orbitals hold 9.78 electrons, and dxy + dx²−y² − (dxz + dyz)/2 − dz² is +0.02, with z along the axis of Vzz. These counts move charge from anions to cations, so they compare only between sites with like neighbours, and to about 0.03 electron. A positive imbalance makes Vzz more positive, but uneven p orbitals, which aren't counted, often outweigh it.", "The isomer shift is against a source in Pt, from the density at the nucleus by a straight line that is fitted to the measured shifts of 12 sites. It misses those by nearly a fifth of their range, so the shift isn't given as a value."]}, "run_times": {"this_property": ["r²SCAN single point with electric field gradients (16 atoms, 704 k-points): 2.1 min on 4 vCPUs (Intel Xeon).", "r²SCAN single point with electric field gradients on a coarser k-mesh as a check (16 atoms, 324 k-points): 2.4 min on 4 vCPUs (Intel Xeon).", "r²SCAN single point (16 atoms, 324 k-points): 33 s on 16 vCPUs (Intel Xeon).", "Together these used 27 vCPU-minutes."]}}